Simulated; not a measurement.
{"material": "amorphous Si₇₁Mg₂₉ oxide", "nominal_atomic_percent": {"Mg": 10.7, "O": 63.1, "Si": 26.2}, "how_its_cells_were_made": "The learned potential PET-MAD-S 1.6 cooled 6 melts of about 99 atoms (starting temperature 4000 to 4400 K) at 87 to 98 K/ps, with its pressure corrected to DFT's, to 45% of their starting temperature, and then to 300 K in a few ps. VASP, in r²SCAN+rVV10 without spin, then relaxed each glass's atoms and volume at 0 K. Springs kept the hot anions from pairing. So fast a quench leaves more disorder than a real glass has, and the composition may really crystallise or unmix.", "cell": "Number 5 of 6. One cell's values scatter about the glass's.", "atoms_in_the_cell": {"Mg": 10, "O": 62, "Si": 26}, "structure": {"method": "A learned potential's quench, last relaxed in r²SCAN+rVV10 by our DFT code.", "cubic_cell_side_angstrom": 10.872, "positions_angstrom": {"Mg": [[6.55, 9.15, 7.83], [5.26, 8.46, 10.13], [7.58, 7.98, 2.67], [2.38, 0.69, 7.62], [8.77, 5.76, 1.45], [3.28, 5.82, 0.36], [6.09, 3.99, 6.18], [5.19, 4.22, 3.47], [3.57, 7.0, 7.98], [5.81, 10.65, 4.63]], "O": [[10.39, 5.85, 7.94], [1.64, 4.85, 3.41], [0.2, 10.7, 0.43], [5.06, 8.08, 7.11], [5.74, 1.25, 0.35], [1.07, 6.97, 4.83], [4.35, 3.53, 5.05], [8.42, 5.78, 10.15], [0.42, 8.77, 2.24], [10.46, 4.9, 1.56], [3.0, 8.35, 2.8], [3.52, 5.62, 9.3], [6.86, 5.45, 1.59], [3.64, 6.44, 4.42], [8.87, 1.12, 7.37], [8.58, 6.47, 3.37], [7.96, 1.15, 3.78], [1.2, 9.7, 5.16], [2.33, 4.93, 6.03], [9.56, 10.21, 4.79], [2.61, 8.08, 6.55], [4.86, 7.05, 0.42], [1.17, 7.64, 9.16], [3.57, 8.53, 9.17], [6.24, 2.71, 2.53], [0.2, 1.22, 5.78], [6.89, 2.33, 6.04], [8.21, 7.78, 0.79], [8.01, 4.6, 7.83], [6.02, 4.7, 9.48], [8.12, 0.65, 10.38], [4.51, 8.97, 4.77], [3.73, 10.52, 6.73], [9.13, 10.2, 2.2], [6.75, 10.61, 6.53], [0.45, 0.37, 3.15], [8.71, 2.2, 1.56], [5.57, 7.41, 2.87], [6.6, 5.13, 4.71], [2.07, 4.12, 0.83], [6.9, 7.75, 9.21], [8.12, 3.26, 10.15], [3.94, 3.22, 10.05], [5.14, 0.35, 2.91], [6.0, 10.11, 9.52], [7.23, 9.49, 3.82], [9.15, 5.28, 5.63], [0.47, 1.21, 8.33], [1.64, 10.37, 9.26], [6.5, 1.56, 8.54], [2.63, 2.43, 6.97], [3.77, 2.28, 1.64], [10.83, 8.22, 6.94], [2.26, 8.84, 0.43], [4.53, 4.18, 7.45], [2.03, 1.63, 10.57], [8.48, 3.8, 3.57], [9.47, 8.01, 9.24], [10.27, 3.36, 7.11], [4.31, 5.19, 2.01], [1.7, 6.53, 1.4], [10.4, 2.0, 10.4]], "Si": [[4.21, 7.78, 3.69], [10.65, 7.4, 8.34], [10.34, 1.75, 7.16], [1.8, 8.12, 1.76], [7.62, 4.57, 9.42], [0.16, 0.0, 4.72], [5.21, 1.52, 1.86], [2.92, 2.77, 0.36], [3.35, 3.63, 6.3], [1.13, 8.24, 5.83], [7.23, 1.2, 7.08], [6.55, 0.68, 9.92], [4.5, 4.37, 9.07], [1.1, 5.01, 1.87], [2.12, 8.9, 9.7], [8.17, 5.24, 4.31], [8.45, 10.49, 3.65], [2.16, 5.76, 4.65], [7.86, 2.5, 2.87], [9.49, 4.77, 7.1], [10.73, 10.28, 1.92], [8.88, 2.01, 10.84], [4.0, 9.03, 6.36], [8.19, 7.44, 10.1], [5.5, 6.21, 1.63], [0.68, 0.85, 10.03]]}}, "density": {"method": "The volume that VASP's r²SCAN+rVV10 gave after the learned potential's quench.", "known_error": "It was 4% from the measured density (root mean square) in 45 oxide glasses and dense films.", "g_per_cm3": 2.54}, "thermal_conductivity": {"method": "Calculated by the harmonic theory of Allen and Feldman, in r²SCAN+rVV10 without spin, by our plane-wave PAW DFT code. That relaxed the cell's atoms again at its volume, to 0.003 eV/Å, and found its force constants by perturbation theory, at 500 eV and Γ. They were interpolated to 4×4×4 wavevectors, with the long-ranged forces of the Born charges. A mode's diffusivity sums its couplings to the others by the heat flux, and we gave that sum's delta function a Gaussian's standard deviation of 1.5 meV, which is four spacings of the lower half of the modes. The modes have Bose–Einstein statistics, and the structure is frozen at every temperature. Anharmonicity, the long free paths of sound waves, any electrons' heat and a film's interfaces are left out.", "known_error": "It usually reads low, and it failed its check on films. For about 55 bulk oxide glasses at room temperature, it gave a median 0.8 of the measured value, and 0.65 to 1.1 for eight in ten. About a quarter of those were measured as diffusivities, which we multiplied by our own heat capacities. For 19 oxide and nitride films the median was 0.8 too, but that range was 0.5 to 1.6, and it predicted the changes between one laboratory's films no better than assuming none. In–Zn and In–Ga–Zn oxides read 0.45 to 0.75, and no oxide of Hf or Zr could be checked. Other temperatures are nearly unchecked, and the cold values can be much lower still, as Si₃N₄'s was at 100 K.", "at_300_k_w_per_m_k": 1.04, "along_x_y_and_z_at_300_k_w_per_m_k": [0.999, 0.971, 1.15], "by_temperature_w_per_m_k": {"100 K": 0.497, "150 K": 0.709, "200 K": 0.858, "250 K": 0.963, "300 K": 1.04, "400 K": 1.14, "500 K": 1.21, "600 K": 1.25}}, "dielectric_response": {"method": "Perturbation theory in r²SCAN+rVV10 by our DFT code, on a shifted 2×2×2 mesh, with the ions' part from the harmonic modes at Γ. One soft mode can dominate that part in a cell.", "known_error": "These weren't themselves checked against measurements. In 356 oxide cells both constants were a median 2% above those of a method in VASP, whose static constant erred by about 25% against measured oxides. That one was 1.6 to 1.8 times too high for five of nine films with much La or Zr, and only 0.4 to 0.6 of the four highest measured constants, those of Nb₂O₅, SrTa₂O₆, LaLuO₃ and a bismuth borate.", "electronic_dielectric_constant": 2.38, "static_dielectric_constant": 5.47, "mean_born_charges_e": {"Mg": 2.01, "O": -1.66, "Si": 3.2}}, "run_times": ["r²SCAN+rVV10 relaxation, perturbation theory with a field and Allen–Feldman sums in our DFT code (98 atoms): 314 s on 16 vCPUs (AMD EPYC)."]}